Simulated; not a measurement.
{"formula": "Fe(CH4O)(C2O4)", "space_group": "Pc", "property": "a calculation that gave no result", "of": {"calculation": "magnetocrystalline anisotropy", "settings": {"functional": "r2SCAN", "self-consistent": false}}, "method": {"name": "magnetocrystalline anisotropy, for the crystal as relaxed in r²SCAN+U+rVV10 (U = 2.5 eV on Fe)", "program": "dft"}, "notes": ["The remaining notes are on the crystal's structure and ground state.", "In our tests on oxides, the gap in r²SCAN with a U missed measured ones by 0.5 eV on average, and was about as often too wide as too narrow.", "r²SCAN+U+rVV10 can choose the wrong magnetic order, or give one to a crystal that really has none."], "caution": "The crystal's structure or ground state is in some doubt; see the notes after the results.", "structure": {"cell": {"a": 9.255, "b": 6.056, "c": 9.282, "beta": 98.91}, "sites": [["Fe", "2a", 0, 0.2462, 0], ["Fe", "2a", 0.2787, 0.255, 0.5441], ["H", "2a", 0.3795, 0.1034, 0.2084], ["H", "2a", 0.5874, 0.2163, 0.1384], ["H", "2a", 0.5636, -0.0119, 0.4986], ["H", "2a", 0.6116, 0.0703, 0.6832], ["H", "2a", 0.7034, 0.4501, 0.8776], ["H", "2a", 0.6483, 0.4284, 0.5352], ["H", "2a", 0.7327, 0.2623, 0.4141], ["H", "2a", 0.8855, 0.3983, 0.6329], ["C", "2a", 0.0531, 0.1056, 0.2996], ["C", "2a", 0.2269, 0.3943, 0.8279], ["C", "2a", 0.3605, 0.4718, 0.2956], ["C", "2a", 0.5496, 0.0492, 0.1102], ["C", "2a", 0.7302, 0.4262, 0.4626], ["C", "2a", 0.922, 0.0324, 0.725], ["O", "2a", 0.1025, 0.0686, 0.4328], ["O", "2a", 0.1025, 0.2429, 0.2203], ["O", "2a", 0.1765, 0.2589, 0.7326], ["O", "2a", 0.177, 0.4323, 0.9456], ["O", "2a", 0.3958, 0.0332, 0.1181], ["O", "2a", 0.4163, 0.4636, 0.6888], ["O", "2a", 0.4003, 0.3052, 0.373], ["O", "2a", 0.8699, 0.0251, 0.0985], ["O", "2a", 0.8794, 0.1956, 0.7917], ["O", "2a", 0.8718, 0.4808, 0.5418]], "relaxed_in": "r²SCAN+U+rVV10 (U = 2.5 eV on Fe)", "starting_structure": "a measured one from the Crystallography Open Database"}, "ground_state": {"method": "r²SCAN+U+rVV10", "program": "dft", "energy_above_hull_meV_per_atom": 160, "magnetic_order": "antiferromagnetic"}, "notes_on_the_results": {"notes": ["The anisotropy is not settled, since the spins' response to spin–orbit coupling comes out unstable. An unstable response may be the method's fault, or the calculated collinear order may be no minimum.", "The remaining notes are on the crystal's structure and ground state.", "The crystal's relaxation moved far from the starting structure.", "Its volume ends 5% smaller than in the measured structure from which it began. The calculation leaves out thermal and zero-point expansion."]}, "run_times": {"this_calculation": ["r²SCAN single point with force-theorem magnetic anisotropy, stopped by an error, 3 runs (52 atoms, 16 k-points, spin-polarised): 2.8 to 4.4 min each on 16 vCPUs (AMD EPYC), summing to 11 min."]}}